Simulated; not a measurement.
{"formula": "PuMnBe2H8", "space_group": "P-31m", "property": "magnetic ground state among collinear orders", "method": {"name": "r²SCAN", "program": "dft", "known_error": "On compounds of Ce, Yb and the actinides in our tests, it told rightly whether a magnet has a net moment or is an antiferromagnet in 29 of 41, and gave moments to 30 of 43 that have no magnetic order."}, "notes": ["The moments are spins alone, and a site's is that within a sphere whose radius is about 0.4 of its atom's shortest bond.", "The values with spin–orbit coupling rest on a further run, with no atom moved and the spins started along c. All the others leave it out. A small change in an actinide's spin doesn't show that the coupling matters little.", "A partly filled 5f shell has several states in r²SCAN, and a calculation can end in one that is up to 0.1 eV per atom above the lowest, with another gap and another ranking of the magnetic orders.", "The moments on plutonium are the spins alone, without the orbital moment, which opposes the spin and is usually as large or larger. The real moments on plutonium, and their order, may be quite different, or they may vanish. With five 5f electrons plutonium's real moment is about 1 μB at most, and with six it is zero, so a larger spin here doesn't mean a larger real moment.", "The fillings of the 5f orbitals in these states weren't compared, so some of the difference between them may not be a coupling of the spins.", "r²SCAN puts the filled 5f levels of plutonium too high and the empty ones too low, so the real gap may be much wider than r²SCAN's."], "caution": "Some of these results are doubtful; see the notes after them.", "structure": {"cell": {"a": 4.044, "c": 6.232}, "sites": [["Pu", "1a", 0, 0, 0], ["Mn", "1b", 0, 0, 0.5], ["Be", "2d", "1/3", "2/3", 0.5], ["H", "2c", "1/3", "2/3", 0], ["H", "6k", 0.315, 0, 0.3433]], "relaxed_in": "r²SCAN", "starting_structure": "a calculated one from the Alexandria database"}, "values": {"magnetic_order": "antiferromagnetic", "kind_of_order_is_decided_in_this_method": true, "net_moment_μB_per_formula_unit": 0.0, "site_moments_μB": {"Pu": [4.4, -4.4], "Mn": [0.04, -0.04]}, "with_spin_orbit": {"sizes_of_spin_moments_μB": {"Pu": 4.22}}, "without_it_on_the_same_k_points": {"sizes_of_spin_moments_μB": {"Pu": 4.4}}, "list_of_orders_from_another_structure_or_filling": [{"order": "the ground state's order (spins opposed in 2/3 of the Pu–Pu pairs at 4.04 Å and none at 6.23 Å)", "energy_meV_per_magnetic_atom": -174}, {"order": "spins opposed in 2/3 of the Pu–Pu pairs at 4.04 Å and all at 6.23 Å", "energy_meV_per_magnetic_atom": -172}, {"order": "parallel spins", "energy_meV_per_magnetic_atom": 0}, {"order": "spins opposed in none of the Pu–Pu pairs at 4.04 Å and all at 6.23 Å", "energy_meV_per_magnetic_atom": 11.9}]}, "ground_state": {"method": "r²SCAN", "program": "dft", "energy_above_hull_meV_per_atom": 23}, "notes_on_the_results": {"notes": ["By their coarse meshes of k-points, the list's energies can be several meV off.", "The runs in the list of orders had another structure, spin state or filling of the orbitals than the ground state, so their energies don't measure the coupling of its spins.", "The crystal's relaxation moved far from the starting structure.", "The crystal's relaxation began in space group P-3 with 12 atoms in the primitive cell, and ended within 0.03 Å of the higher symmetry of space group P-31m.", "Spins are opposed in 2/3 of the Pu–Pu pairs at 4.04 Å. The spins form alternating (100) layers, 3.5 Å apart.", "This is the lowest state found from 15 collinear starts. The list's distances and energies, per Pu, are from rougher runs with fewer k-points, on one structure close to the final one. With the two compared states relaxed and with the full k-points, this state lies 20 meV per Pu below parallel spins. In the list, the states at 0 and +11.9 are metals.", "Parallel spins gain 327 meV per Pu by a distortion that changes the crystal's symmetry, to which an opposed order led, and the comparison allows for that. Much of that gain may come from another filling of the f orbitals, and not from the atoms' moves."]}}